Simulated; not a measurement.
{"formula": "Ti6CuZn5", "space_group": "Cmmm", "property": "relaxed structure and formation energy", "method": {"name": "r²SCAN", "program": "dft", "known_error": "On alloys and other crystals with few anions or none in our tests, it missed measured formation enthalpies by 0.05 eV per atom and volumes by 1.5% on average. Its competing phases and elements may have used any of our builds. Put on one zero, their energies agreed within 0.13 meV per atom in nine of ten, but about one magnetic run in fifty ended in another state."}, "notes": ["A learned potential took the relaxation's first steps, and DFT finished it. No distortion of lower symmetry was looked for, except any that an order of spins or orbitals brings, so the crystal may be unstable against one.", "The hull is built from a list of measured and predicted phases of these elements, in the same method. Most of those were relaxed by a learned potential and then loosely by DFT, which in a few left the potential's cell as it was.", "In our tests the cohesive energies of 22 transition metals missed by 0.4 eV per atom on average, and a compound carries its elements' errors in proportion.", "The states at the Fermi level are averaged over about 0.1 eV.", "A label such as Ti1 counts that element's sites, in the structure's order.", "The formation energy is relative to ω-Ti (lower in r²SCAN than its usual form), fcc Cu and hcp Zn.", "Our list of phases has no other structure of this formula, so none was compared.", "r²SCAN can give a metal moments that are too large, or that the real one lacks, and can choose the wrong order."], "structure": {"cell": {"a": 4.359, "b": 13.074, "c": 6.421}, "sites": [["Ti", "4k", 0, 0, 0.2455], ["Ti", "8n", 0, 0.3356, 0.2468], ["Cu", "2b", 0.5, 0, 0], ["Zn", "2c", 0.5, 0, 0.5], ["Zn", "4i", 0, 0.1672, 0], ["Zn", "4j", 0, 0.1683, 0.5]], "relaxed_in": "r²SCAN", "before_relaxation": {"source": "a calculated one from the Alexandria database", "space_group": "Cmmm", "cell": {"a": 4.431, "b": 13.306, "c": 6.285}, "sites": [["Ti", "4k", 0, 0, 0.2469], ["Ti", "8n", 0, 0.3351, 0.2477], ["Cu", "2b", 0.5, 0, 0], ["Zn", "2c", 0.5, 0, 0.5], ["Zn", "4i", 0, 0.1668, 0], ["Zn", "4j", 0, 0.168, 0.5]]}}, "values": {"formation_energy_eV_per_atom": -0.204, "energy_above_hull_meV_per_atom": 39, "cohesive_energy_eV_per_atom": 3.48, "band_gap_eV": 0.0, "states_at_fermi_level_per_eV_per_atom": 0.29, "unenhanced_sommerfeld_coefficient_mJ_per_K2_per_mol_of_atoms": 0.7, "density_g_per_cm3": 6.15, "volume_Å3_per_atom": 15.25, "magnetic_order": "antiferromagnetic", "kind_of_order_is_decided_in_this_method": true, "net_moment_μB_per_formula_unit": 0.0, "dimensions_of_bonding": 3, "is_polar": false, "nearest_neighbours_Å": {"Ti–Cu": 2.67, "Ti–Zn": 2.69}, "neighbours": {"Ti1": "2 Cu at 2.69 Å, 6 Zn (2 at 2.70, 2 at 2.72 and 2 at 2.74 Å) and 6 Ti (4 at 3.06, 1 at 3.15 and 1 at 3.27 Å)", "Ti2": "1 Cu at 2.67 Å, 7 Zn at 2.69 to 2.73 Å and 6 Ti at 3.06 to 3.25 Å", "Cu": "8 Ti (4 at 2.67 and 4 at 2.69 Å) and 4 Zn at 3.09 Å", "Zn1": "8 Ti (4 at 2.69 and 4 at 2.72 Å) and 4 Zn at 3.10 Å", "Zn2": "8 Ti (4 at 2.69, 2 at 2.70 and 2 at 2.71 Å), 2 Zn at 3.07 Å and 2 Cu at 3.09 Å", "Zn3": "8 Ti (4 at 2.72, 2 at 2.73 and 2 at 2.74 Å) and 4 Zn (2 at 3.05 and 2 at 3.10 Å)"}, "lowest_mixture_of_other_formulas": [{"formula": "TiZn", "space_group": "P4/mmm", "share_of_atoms": 0.833, "formation_energy_eV_per_atom": -0.263, "structure_is_by_analogy": true}, {"formula": "TiCu", "space_group": "P4/nmm", "share_of_atoms": 0.167, "formation_energy_eV_per_atom": -0.143, "structure_is_from": "the Materials Project"}], "energy_above_that_mixture_meV_per_atom": 39}, "run_times": {"relaxation_and_ground_state": ["The learned potential PET-MAD, first guess at the structure, which DFT may not use (12 atoms): 14 s on 4 vCPUs (AMD EPYC).", "r²SCAN single point, 2 runs (12 atoms): 16 s (270 k-points, light settings) and 19 s (48 k-points, spin-polarised) on 4 vCPUs (AMD EPYC).", "r²SCAN single point, 47 runs (spin-polarised): from 6 s (12 atoms, 288 k-points, light settings) to 67 s (24 atoms, 210 k-points, light settings) on 16 vCPUs, summing to 22 min.", "r²SCAN relaxation (12 atoms, 192 k-points, spin-polarised, 5 steps): 1.8 min on 16 vCPUs (AMD EPYC).", "r²SCAN single point, 3 runs (spin-polarised, light settings): from 89 s (12 atoms, 270 k-points) to 2.5 min (24 atoms, 162 k-points) on 16 vCPUs (AMD EPYC), summing to 6.5 min.", "r²SCAN relaxation, 2 runs (spin-polarised, 6 steps): 29 s (12 atoms, 192 k-points) and 48 s (24 atoms, 96 k-points) on 16 vCPUs (AMD EPYC).", "r²SCAN single point with band energies (12 atoms, 480 k-points, bands at 214 k-points, spin-polarised): 47 s on 16 vCPUs (AMD EPYC).", "Together these used 8.6 vCPU-hours."]}}